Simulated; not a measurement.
{"formula": "K4Ge9O20", "space_group": "I4_1/a", "property": "elastic stiffness", "method": {"name": "r²SCAN, from the stresses under strains of about 1% with the atoms relaxed, at 0 K", "program": "dft", "known_error": "In our tests of r²SCAN on semiconductors and insulators without moments, the bulk modulus was typically 6% from the measured one (167 crystals), and the shear modulus 4%, mostly too high (57)."}, "notes": ["The constants are the independent ones, in Voigt's notation, with x along a and y in the plane of a and b.", "The first three moduli are a polycrystal's, as Hill's means of Reuss's and Voigt's bounds, and they give the sound speeds and the Debye temperature. The hydrostatic bulk modulus is a single crystal's, in the limit of zero pressure. The minimum conductivity is Cahill's estimate of what vibrations alone would carry in the same solid fully disordered, at high temperature, and isn't the crystal's.", "An elastically stable crystal can still have unstable vibrations.", "The remaining notes are on the crystal's structure and ground state.", "The gap in r²SCAN is typically 20 to 30% too narrow, by our tests."], "values": {"bulk_modulus_GPa": 59.7, "shear_modulus_GPa": 35.6, "young_modulus_GPa": 89.1, "poisson_ratio": 0.25, "elastically_stable": true, "elastic_constants_GPa": {"C11": 104, "C12": 25.7, "C13": 41.0, "C33": 117, "C44": 39.8, "C66": 28.1, "C16": 3.8}, "density_g_per_cm3": 4.0, "hydrostatic_bulk_modulus_GPa": 59.3, "bulk_modulus_bounds_GPa": [59.3, 60.2], "shear_modulus_bounds_GPa": [35.1, 36.1], "universal_anisotropy_index": 0.15, "bulk_over_shear_modulus": 1.68, "young_moduli_along_x_y_z_GPa": [88.1, 88.1, 91.3], "linear_compressibilities_along_x_y_z_per_TPa": [6.4, 6.4, 4.06], "longitudinal_sound_speed_km_per_s": 5.18, "transverse_sound_speed_km_per_s": 2.98, "mean_sound_speed_km_per_s": 3.31, "debye_temperature_K": 407, "minimum_lattice_thermal_conductivity_W_per_m_K": 1.1}, "structure": {"origin_choice": 2, "cell": {"a": 15.777, "c": 7.542}, "sites": [["K", "16f", 0.0861, 0.0569, 0.1561], ["Ge", "4a", 0, 0.25, 0.125], ["Ge", "16f", 0.024, 0.342, 0.7586], ["Ge", "16f", 0.1409, 0.057, 0.683], ["O", "16f", 0.0212, 0.3283, 0.5062], ["O", "16f", 0.0284, 0.3391, 0.0013], ["O", "16f", 0.0375, 0.0571, 0.7628], ["O", "16f", 0.1272, 0.4009, 0.7513], ["O", "16f", 0.1731, 0.4539, 0.3768]], "relaxed_in": "r²SCAN", "starting_structure": "a calculated one from the Materials Project"}, "ground_state": {"method": "r²SCAN", "program": "dft", "energy_above_hull_meV_per_atom": 0, "magnetic_order": "none"}, "run_times": {"this_property": ["r²SCAN relaxation in a fixed cell for the elastic constants, 5 runs (66 atoms, 24 k-points): from 48 s (3 steps) to 2.5 min (5 steps) on 16 vCPUs (Intel Xeon), summing to 7.5 min."]}}